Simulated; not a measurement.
{"defect": "F in place of N", "passivant": "H", "place": "3.2 Å into the GaN from interface 1, the Ga face, (0001), of GaN under Si₃N₄", "stack": "Si₃N₄ on the polar faces of GaN", "series": ["H beside an impurity on one N site of GaN (at N104) in a stack of Si₃N₄ on the polar faces of GaN, by the impurity", "H beside F on the N site of GaN in a stack of Si₃N₄ on the polar faces of GaN, by its depth at interface 1, the Ga face, (0001), of GaN under Si₃N₄"], "model": "The clean cell has 292 atoms and is 11.5 × 11.5 Å in the plane. It repeats 12 Å of GaN and 11 Å of amorphous Si₃N₄, with no vacuum. In the plane the GaN has r²SCAN's lattice constant (a = 3.184 Å). The film is one small network of about 3.0 g/cm³, which stands in for the glass. 10% of its atoms are H, which its band edges and permittivity leave out. Interface 1 has 13 Ga–N bonds to the film. Interface 2 has seven N–Si bonds to the film, with three threefold N atoms left unbonded to it. Both faces' bonding was chosen by counting electrons, to fill every bond and to offset the crystal's polarisation. In r²SCAN the highest filled level, which lies mostly on N in the film, is 0.4 eV over the channel's valence edge. The cell has one twofold N atom, five fourfold N atoms and one fivefold Si atom. The cell is one of 48 networks that were annealed by switching bonds under a model of springs, with 21 H atoms on chosen sorts of site. The learned potential PET-MAD relaxed the lowest, and r²SCAN chose among eight for a low energy, a clean gap, a small field in the channel and a usual density. The cell was aged until 47 anneals and pushes with PET-MAD proposed nothing that r²SCAN put 0.01 eV lower. r²SCAN then relaxed its atoms and its period. A real interface has many local structures, and this is only one.", "method": "Plane-wave PAW DFT in our DFT code, with waves that fade out about a cutoff of 510 eV and end at 561, the one k-point (¼, ¼, ¼) and 0.01 eV of Gaussian smearing. The meta-GGA r²SCAN and the screened hybrid HSE06 each relaxed all the atoms, at a fixed lattice. The learned potential PET-MAD, which knows no charge, relaxed 52 starts of the bare defect and 82 with the passivant, and proposed their forms. Rough neutral single points, and then the relaxed states' orbitals, suggested which charges could be stable with the Fermi level between about 0.0 and 3.5 eV on HSE06's scale below. No charge past ±4 was tried, nor past ±2 in a cell that differs from the clean one only by an O atom or an added H. r²SCAN relaxed the likeliest forms, and any that were built by rule, with the charge +2, +1 or 0 when bare and +3, +2, +1 or 0 with the passivant. In each charge that the bare defect or the passivated one held, it also relaxed any new form among the lowest two that another learned potential found from those forms and 32 or more distortions. For the bare and the passivated defect that search had two rounds, whose starts and forms are counted together, repeats included. The second had more and other distortions, and handed up to twice as many forms to r²SCAN. HSE06 relaxed the lowest of them, and further starts. Each charge's lowest state was then solved again with a free spin and a search for lower electronic states. A charge counts only if it stays at the defect, and its periodic images are removed by this study's own solution of Komsa and Pasquarello's model for layered dielectrics. The single points are only of the charges that HSE06 holds. So small a cell can't show a shallow level. A layer's band edges are calculated apart, in the same functional on a k-mesh, and lined up by the potential at its inner atoms. They are the bulk material's, and lack a thin layer's confinement, though a monolayer's are those of the lone sheet. A crystal's have r²SCAN's shift from spin–orbit coupling, which nothing else has, and a glass's lie in the tails of its bands. No energy has vibrations or temperature.", "known_errors": "Against 10 measured activation energies of H₂'s reaction with dangling bonds and of the H's loss, with zero-point terms, HSE06 was 0.35 eV off on average (16% of their size). That missed our marks, but beat predicting no change between like cases. The others' mean misses were: HISS 0.36 eV (17%), r²SCAN 0.39 eV (18%). At the Si and Ge of a channel, its barriers counted from H₂ in the gas were on average 0.33 eV too low (21%), and its energies to free an H atom 0.48 eV too high (18%). Some of the measured barriers count from H₂ dissolved in the oxide, which could move that first error by 0.1 eV (6%) either way. Those are all in Si, SiGe, SiC or SiO₂, and no other material's, passivant's or step's energy was checked. r²SCAN's anharmonic X–H stretches were on average 2.6% from 12 measured ones, some of them on free surfaces. That failed our check, as it did no better between like cases than predicting no change. Against 10 measured levels of dangling bonds at Si and SiC under SiO₂, HSE06 was 0.58 eV off on average (28% of the gap). That failed our check, as it did no better between like cases than predicting no change. On Si its +1/0 levels were on average 0.31 eV too low (28%), and its 0/−1 levels 0.13 eV too high (12%). On SiC those of a C adatom over a second-layer C, which may not be the measured centre, were 2.01 eV too high (62%). On the hollow site, which was tried afterwards, its +1/0 level was 0.43 eV too low (13%), and its 0/−1 level 0.92 eV too high (28%). Against 46 measured levels of main-group defects in bulk crystals, placed in the middle of such stacks' channels, HSE06 gave a value for 43, and was 0.13 eV off on average (7% of the gap). That missed our marks, but beat predicting no change between like cases. Against 24 measured levels of transition metals placed likewise, HSE06 was 0.18 eV off on average (13% of the gap). That passed our check. Against 9 measured levels in insulators, which are less surely assigned, HSE06 gave a value for 7, and was 0.54 eV off on average (8% of the insulator's calculated gap), mostly too low. That missed our marks, but beat predicting no change between like cases. Against 36 measured valence offsets at insulators, HSE06 was 0.73 eV off on average (36% of their size), mostly too low. That missed our marks, but beat predicting no change between like cases. HSE06's isotropic hyperfine couplings were a median of 22% from 9 measured ones. That missed our marks, but beat predicting no change between like cases. This stack's HSE06 barrier for holes from amorphous Si₃N₄ into GaN, at its (0001) face, is 0.10 eV (23%) over the median of 4 laboratories' measurements, which span 1.6 eV. This stack's HSE06 barrier for holes from GaN into amorphous Si₃N₄, at its (000-1) face, is 0.51 eV (11% of the latter layer's calculated gap) under the median of 2 laboratories' measurements. At the nitride's K centre (a dangling bond on Si with three N behind it), HSE06 had the neutral's spin on that Si, as measured, at 6 of 6 sites, and the measured negative U at 2 of 6 sites (with no value at 1). The mean of its two levels was 1.22 eV too low (27% of the gap). This is no independent check. A 4×4 k-mesh moved r²SCAN's formation energies of seven defects by up to 0.03 eV (about 1%) in a stack on Si that is 12 Å wide, and a Si vacancy's by 0.18 eV (about 5%) in one of 11 Å. The search for forms had one round unless the method says two, and it can miss a lower one, above all in a glass. After one round, a harder search put some charge over 0.1 eV lower in r²SCAN in 18 of 70 random defects, by 0.55 eV on average (19% of those formation energies) and up to 1.3. After two, a third round did so in 8 of 50 others, by 0.47 eV on average (23% of those formation energies) and up to 1.0. A state with fewer than two unpaired electrons had our DFT code's light search for lower electronic states, and its standard one lowered none of 180 such states. In 139 defects, VASP's r²SCAN levels on the same structures differed by 0.02 eV on average (0.8% of the first layer's HSE06 gap). In 73 cases drawn at random, a wider search from another seed found a passivated form over 0.1 eV lower in r²SCAN for 21, by up to 3.44 eV (74% of its binding energy). In 69 cases, VASP's r²SCAN binding energy on the same structures differed by 0.03 eV on average (0.5%).", "notes": ["The lone interstitial: In HSE06's charge +1 it brings the new bonds N5–Ga50 and N65–H293.", "In HSE06 the valence band of amorphous Si₃N₄ reaches into the gap of GaN, to 0.55 eV, so a level or a Fermi level under that lies in that band.", "With the passivant: In charge +3 it lies 4.3 Å into the GaN from interface 1, the Ga face, (0001), of GaN under Si₃N₄.", "With the passivant: In charge +2 it lies 4.4 Å into the GaN from interface 1, the Ga face, (0001), of GaN under Si₃N₄."], "conventions": "Edges, levels and orbitals count from each functional's own valence edge of GaN, where that layer comes nearest to the bare defect, though a lone interstitial inside that layer counts from the edge at its own place. A built-in field makes that edge vary with depth, which moves any energy that changes the charge. A binding energy is what it takes to remove the passivant, and a reaction energy is negative where passivation gives energy off. An energy at an edge or at mid-gap has the Fermi level there in GaN, and each defect in its lowest held charge. Atoms keep their numbers in the clean stack, added ones follow those, and z runs across the layers. Each near atom is at its periodic image nearest the defect, so a bond may cross the cell's edge. An IAO charge is an atom's charge in our DFT code's intrinsic atomic orbitals.", "band_edges_eV": {"HSE06": {"GaN": {"valence": 0.0, "conduction": 3.21}, "amorphous Si₃N₄": {"valence": 0.55, "conduction": 4.99}}, "HISS": {"GaN": {"valence": 0.0, "conduction": 4.06}, "amorphous Si₃N₄": {"valence": 0.45, "conduction": 5.72}}, "TASK": {"GaN": {"valence": 0.0, "conduction": 3.11}, "amorphous Si₃N₄": {"valence": 0.63, "conduction": 5.15}}, "r²SCAN": {"GaN": {"valence": 0.0, "conduction": 2.36}, "amorphous Si₃N₄": {"valence": 0.61, "conduction": 4.16}}, "G₀W₀ from HSE06, in the bulk crystal, on HSE06's scale, with no like correction to the defect's levels": {"known_error": "G₀W₀'s edges aren't shown to be better than the hybrids'. It has no vertex terms or vibrations, its gap of Si is 1.41 eV, or 26% over the 1.12 measured at room temperature, and a start from r²SCAN made seven crystals' gaps 6 to 15% narrower.", "GaN": {"valence": -0.8, "conduction": 3.11}}}, "binding_energy_eV": {"against a free H atom": {"with both in charge +2": {"HSE06": 0.26, "HISS": 0.23, "r²SCAN": 0.32}, "with both in charge +1": {"HSE06": 2.64, "HISS": 2.76, "r²SCAN": 2.7}, "at the valence edge": {"HSE06": 2.6, "HISS": 3.02, "r²SCAN": 2.05}, "at mid-gap": {"HSE06": 1.58, "HISS": 1.65, "r²SCAN": 1.82}, "at the conduction edge": {"HSE06": 1.81, "HISS": 1.56, "r²SCAN": 2.17}}, "against interstitial H, as found at one place 4.9 Å into the GaN": {"at the valence edge, where HSE06 gives that the charge +1": {"HSE06": -1.11, "r²SCAN": -1.09}, "at mid-gap, where HSE06 gives that the charge +1": {"HSE06": -0.53, "r²SCAN": -0.13}, "at the conduction edge, where HSE06 gives that the charge +1": {"HSE06": 1.31, "r²SCAN": 1.39}}}, "reaction_energy_at_mid-gap_eV": {"exchanging atoms with H₂ molecules": {"HSE06": 0.69, "HISS": 0.61, "r²SCAN": 0.51}}, "effect on the gap of GaN": {"bare, it has a deep level in the gap; with the passivant, it has a deep level in the gap": ["HSE06", "HISS", "TASK", "r²SCAN"]}, "lowest_held_charges_as_the_Fermi_level_rises_through_that_gap": {"bare": {"HSE06": ["+2", "0"], "HISS": ["+2", "0"], "TASK": ["+2", "0"], "r²SCAN": ["+2", "0"]}, "passivated": {"HSE06": ["+3", "+1"], "HISS": ["+3", "+1"], "TASK": ["+3", "+1"], "r²SCAN": ["+3", "+1"]}}, "charge_transition_levels_eV": {"bare": {"+2/+1, which are never the lowest together in HSE06": {"HSE06": 2.66, "HISS": 3.13, "TASK": 2.42, "r²SCAN": 2.06}, "+2/0": {"HSE06": 2.53, "HISS": 2.99, "TASK": 2.24, "r²SCAN": 1.94}, "+1/0, which are never the lowest together in HSE06": {"HSE06": 2.39, "HISS": 2.86, "TASK": 2.05, "r²SCAN": 1.83}}, "passivated": {"+3/+2, which are never the lowest together in HSE06": {"HSE06": 2.34, "HISS": 2.79, "TASK": 2.06, "r²SCAN": 1.73}, "+3/+1": {"HSE06": 1.32, "HISS": 1.7, "TASK": 0.84, "r²SCAN": 0.7}, "+2/+1, which are never the lowest together in HSE06": {"HSE06": 0.29, "HISS": 0.6, "TASK": -0.38, "r²SCAN": -0.32}}}, "agreement_of_the_functionals": {"spread_of_the_binding_energy_at_mid-gap": "0.24 eV, or 15% of HSE06's binding energy", "all_give_the_reaction_with_the_elements_one_sign": true}, "bare_at_mid-gap_in_HSE06": [{"charge": "+2", "net_spin_moment_mu_B": 0, "atoms": [{"atom": "F293", "bonds_angstrom": {"Ga108": 2.147, "Ga118": 2.148, "Ga89": 2.195}, "bond_angles_degrees": [108.8, 109.5, 113.0], "iao_charge": -0.44}], "new_bonds_angstrom": {"Ga89–F293": 2.2, "Ga108–F293": 2.15, "Ga118–F293": 2.15}, "largest_move_of_a_host_atom_angstrom": {"within 5 Å": 0.39, "beyond": 0.06}, "included_correction_for_periodic_images_eV": 0.42}], "passivated_in_HSE06": [{"charge": "+3", "net_spin_moment_mu_B": 0, "atoms": [{"atom": "F293", "bonds_angstrom": {"Ga108": 2.148, "Ga89": 2.155, "Ga118": 2.167}, "bond_angles_degrees": [109.5, 110.4, 112.1], "iao_charge": -0.44}, {"atom": "H294", "bonds_angstrom": {"N97": 1.009}, "iao_charge": 0.26}, {"atom": "Ga82", "bonds_angstrom": {"N61": 1.869, "N66": 1.88, "N75": 1.903, "N37": 2.293}, "bond_angles_degrees": [91.9, 92.7, 93.7, 118.8, 118.9, 121.6], "iao_charge": 0.86, "iao_charge_in_the_clean_stack": 0.86}, {"atom": "N97", "bonds_angstrom": {"H294": 1.009, "Ga120": 1.884, "Ga111": 1.959, "Ga106": 1.992}, "bond_angles_degrees": [101.2, 102.2, 107.6, 110.4, 112.2, 121.9], "iao_charge": -0.79, "iao_charge_in_the_clean_stack": -0.85}], "new_bonds_angstrom": {"N37–Ga82": 2.29, "Ga89–F293": 2.16, "N97–H294": 1.01, "Ga108–F293": 2.15, "Ga118–F293": 2.17}, "broken_bonds_angstrom": {"Ga82–N97": 3.07}, "largest_move_of_a_host_atom_angstrom": {"within 5 Å": 0.82, "beyond": 0.14}, "included_correction_for_periodic_images_eV": 0.86}, {"charge": "+2", "net_spin_moment_mu_B": 1, "atoms": [{"atom": "F293", "bonds_angstrom": {"Ga89": 1.994, "Ga108": 2.064, "Ga118": 2.103}, "bond_angles_degrees": [115.1, 118.9, 121.4], "iao_charge": -0.42}, {"atom": "H294", "bonds_angstrom": {"N97": 1.01}, "iao_charge": 0.25}, {"atom": "Ga120", "bonds_angstrom": {"N97": 1.96, "N105": 1.962, "N135": 1.963}, "bond_angles_degrees": [106.3, 108.0, 121.8], "iao_charge": 0.63, "iao_charge_in_the_clean_stack": 0.85}, {"atom": "Ga82", "bonds_angstrom": {"N61": 1.869, "N66": 1.875, "N75": 1.898}, "bond_angles_degrees": [119.1, 119.4, 121.4], "iao_charge": 0.87, "iao_charge_in_the_clean_stack": 0.86}, {"atom": "N97", "bonds_angstrom": {"H294": 1.01, "Ga111": 1.946, "Ga106": 1.952, "Ga120": 1.96}, "bond_angles_degrees": [97.9, 107.2, 109.4, 111.6, 113.1, 116.3], "iao_charge": -0.78, "iao_charge_in_the_clean_stack": -0.85}], "new_bonds_angstrom": {"Ga89–F293": 1.99, "N97–H294": 1.01, "Ga108–F293": 2.06, "Ga118–F293": 2.1}, "broken_bonds_angstrom": {"Ga82–N97": 3.03}, "largest_move_of_a_host_atom_angstrom": {"within 5 Å": 0.76, "beyond": 0.16}, "hirshfeld_spins": {"Ga120": 0.36, "N135": 0.08, "N105": 0.07, "F293": 0.07}, "hyperfine_couplings_MHz": [{"atom": "Ga120", "isotope": "Ga-69", "isotropic": 2140.3, "principal_values": [2047.9, 2049.9, 2323.2]}, {"atom": "F293", "isotope": "F-19", "isotropic": 1005.6, "principal_values": [938.5, 941.7, 1136.7]}, {"atom": "N135", "isotope": "N-14", "isotropic": 40.8, "principal_values": [36.7, 37.1, 48.7]}, {"atom": "N105", "isotope": "N-14", "isotropic": 31.7, "principal_values": [28.2, 28.4, 38.6]}], "localised_orbitals": [{"eV": 1.47, "spin": "up", "filling": 1.0, "share_on_the_near_atoms": 0.65, "largest_shares": {"Ga120": 0.34, "F293": 0.1, "N135": 0.09, "N105": 0.08}}, {"eV": 2.99, "spin": "down", "filling": 0.0, "share_on_the_near_atoms": 0.51, "largest_shares": {"Ga120": 0.19, "F293": 0.08, "N135": 0.05, "N105": 0.05}}], "included_correction_for_periodic_images_eV": 0.38}, {"charge": "+1", "net_spin_moment_mu_B": 0, "atoms": [{"atom": "F293", "bonds_angstrom": {"Ga89": 1.953, "Ga118": 1.993, "Ga108": 2.197}, "bond_angles_degrees": [113.4, 118.0, 128.5], "iao_charge": -0.44}, {"atom": "H294", "bonds_angstrom": {"Ga120": 1.575}, "iao_charge": -0.17}], "new_bonds_angstrom": {"Ga89–F293": 1.95, "Ga108–F293": 2.2, "Ga118–F293": 1.99, "Ga120–H294": 1.58}, "largest_move_of_a_host_atom_angstrom": {"within 5 Å": 0.37, "beyond": 0.05}, "included_correction_for_periodic_images_eV": 0.1, "near_atoms_angstrom": {"F293": [-0.47, -0.52, -0.68], "H294": [0.47, 0.52, 0.68], "Ga108": [1.27, -1.25, 0.45], "Ga120": [0.4, 2.1, 0.72], "Ga118": [-2.16, -0.53, 0.39], "Ga89": [-0.2, 0.04, -2.53], "N123": [1.16, -1.16, 2.33], "N133": [-1.88, -0.38, 2.24], "Ga149": [-0.14, 0.17, 2.97], "N96": [2.93, -0.66, -0.25], "N103": [0.73, -2.98, -0.22], "N97": [2.08, 2.44, -0.17], "N105": [-1.01, 3.1, -0.16], "N63": [1.17, -1.23, -2.86], "N101": [-2.44, -2.28, -0.28], "N135": [0.32, 2.07, 2.72], "N73": [-1.99, -0.46, -2.89], "Ga111": [3.35, 1.12, 0.47], "Ga86": [-2.4, -2.25, -2.23]}}], "higher_forms_with_the_passivant": {"charge +3": {"r²SCAN": [{"eV_higher": 0.27, "net_spin_moment_mu_B": 0, "new_bonds_angstrom": {"Ga89–F293": 2.19, "Ga108–F293": 2.15, "Ga118–F293": 2.09, "N133–H294": 1.02, "Ga146–H294": 1.94}, "broken_bonds_angstrom": {"N133–Ga146": 2.65}}, {"eV_higher": 0.38, "net_spin_moment_mu_B": 0, "new_bonds_angstrom": {"N75–H294": 1.03, "Ga108–F293": 2.11, "Ga118–F293": 2.11}, "broken_bonds_angstrom": {"Ga60–N75": 2.71}}, {"eV_higher": 0.52, "net_spin_moment_mu_B": 0, "new_bonds_angstrom": {"N96–H294": 1.03, "Ga108–F293": 2.14, "Ga118–F293": 2.12}, "broken_bonds_angstrom": {"N96–Ga110": 2.46}}, {"eV_higher": 0.66, "net_spin_moment_mu_B": 0, "new_bonds_angstrom": {"N63–H294": 1.02, "Ga118–F293": 2.14}}]}, "charge +1": {"HSE06": [{"eV_higher": 0.11, "net_spin_moment_mu_B": 0, "new_bonds_angstrom": {"Ga89–H294": 1.69, "Ga108–H294": 1.69, "Ga118–F293": 1.96, "Ga120–F293": 1.89}}], "r²SCAN": [{"eV_higher": 0.1, "net_spin_moment_mu_B": 0, "new_bonds_angstrom": {"Ga89–H294": 1.68, "Ga108–H294": 1.68, "Ga118–F293": 1.95, "Ga120–F293": 1.89}}, {"eV_higher": 0.4, "net_spin_moment_mu_B": 0, "new_bonds_angstrom": {"Ga89–F293": 1.98, "Ga108–H294": 1.65, "Ga118–H294": 1.7, "Ga120–F293": 1.95}}, {"eV_higher": 0.82, "net_spin_moment_mu_B": 0, "new_bonds_angstrom": {"Ga89–Ga120": 2.59, "Ga120–F293": 1.81, "N135–H294": 1.02, "Ga149–F293": 1.99}, "broken_bonds_angstrom": {"Ga120–N135": 3.93}}, {"eV_higher": 1.86, "net_spin_moment_mu_B": 0, "new_bonds_angstrom": {"Ga89–Ga108": 2.7, "Ga118–F293": 2.01, "Ga120–F293": 1.87, "N133–H294": 1.01}, "broken_bonds_angstrom": {"N133–Ga149": 2.85}}, {"eV_higher": 2.01, "net_spin_moment_mu_B": 0, "new_bonds_angstrom": {"Ga89–F293": 1.91, "N97–H294": 1.02, "Ga108–F293": 1.95, "Ga118–Ga120": 2.75}, "broken_bonds_angstrom": {"Ga82–N97": 2.93}}, {"eV_higher": 2.13, "net_spin_moment_mu_B": 0, "new_bonds_angstrom": {"Ga89–Ga108": 2.66, "N105–H294": 1.03, "Ga114–H294": 1.89, "Ga118–F293": 1.99, "Ga120–F293": 1.84}}, {"eV_higher": 2.22, "net_spin_moment_mu_B": 0, "new_bonds_angstrom": {"Ga89–Ga108": 2.63, "N102–H294": 1.02, "Ga116–H294": 1.93, "Ga118–F293": 1.9, "Ga120–F293": 1.92}}]}}, "charges_tried_and_not_held_with_the_passivant": {"HSE06": {"0": "an electron lay in the stack's own empty states, wholly or in part"}}, "run_times": ["r²SCAN relaxation in our DFT code, 19 runs (292 to 293 atoms): 60 to 903 s each on 16 vCPUs (AMD EPYC, Intel Xeon).", "search of the defect's forms with the learned potential PET-MAD, 6 runs (292 to 293 atoms): 235 to 725 s each on 16 vCPUs (AMD EPYC, Intel Xeon).", "r²SCAN single point with a search for lower states in our DFT code, 4 runs (292 to 293 atoms): 124 to 408 s each on 16 vCPUs (AMD EPYC, Intel Xeon).", "r²SCAN rough single points on the proposed forms in our DFT code, 17 runs (292 to 293 atoms): 105 to 339 s each on 16 vCPUs (AMD EPYC, AMD EPYC 9755, AMD EPYC 9R45, Intel Xeon, Intel Xeon 6975P-C, Intel Xeon Platinum 8488C).", "r²SCAN relaxation in our DFT code, 60 runs (292 to 293 atoms): 12 to 37 s each on one H100.", "relaxations with a learned potential, and not DFT, 19 runs (292 to 293 atoms): 5 to 16 s each on one shared H100.", "r²SCAN single point with a search for lower states in our DFT code, 6 runs (292 to 293 atoms): 12 to 27 s each on one H100.", "HSE06 relaxation in our DFT code (292 atoms): 520 s on 16 vCPUs (AMD EPYC).", "HSE06 single point with a search for lower states in our DFT code (292 atoms): 599 s on 32 vCPUs (AMD EPYC).", "HSE06 relaxation in our DFT code, 12 runs (292 to 293 atoms): 17 to 32 s each on one H100.", "HSE06 single point with a search for lower states in our DFT code, 9 runs (292 to 293 atoms): 39 to 79 s each on one H100.", "HISS single point with a search for lower states in our DFT code, 6 runs (292 to 293 atoms): 54 to 94 s each on one H100.", "HISS single point with a search for lower states in our DFT code (292 atoms): 620 s on 32 vCPUs (AMD EPYC).", "TASK single point with a search for lower states in our DFT code, 6 runs (292 to 293 atoms): 13 to 23 s each on one H100.", "TASK single point with a search for lower states in our DFT code (292 atoms): 135 s on 16 vCPUs (AMD EPYC)."]}